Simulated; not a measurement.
{"film": "amorphous In–Ga–Zn oxide (In:Ga:Zn = 2:1:3)", "defect": "one added H", "method": "Plane-wave PAW DFT in VASP 6.6.1, with the potentials In_d, Ga_d_GW, Zn, O and H, at 450 eV, in a periodic amorphous cell of about 72 metal atoms, made self-consistent at the one k-point (¼, ¼, ¼). Each run begins with a rough one in PBEsol, which in a charged cell gives a BRMIX warning, as it starts from neutral atoms. Every run is a single point at a structure that r²SCAN relaxed in our DFT code, in a cell that a learned potential had quenched. A defect's structure is a minimum from a search about one site. It needn't be the lowest there, nor its charge the stable one. The cell has one defect for about 100 O, and a uniform background cancels any charge. Its O are matched to the perfect film's by the least movement, which also names any vacant site, and a distance from the defect is from the nearest of that site and its H. The O K edge is the absorption of X-rays by one O's 1s electron, in the dipole approximation, as the mean of three polarisations. The cell is made self-consistent, without spin, with a whole 1s electron or half of one taken from that O and from the cell, in the meta-GGA r²SCAN or LAK. With that density held, the empty levels are found at four special k-points. A line's energy is its level, plus the cost in total energy of the whole hole in the same functional, plus one constant for each method, which puts crystalline ZnO's highest peak at 537.6 eV, the median of seven published spectra, which span 1.1 eV. Lines are Gaussians, 1 eV wide at half height, and there are no vibrations or excitations of a second electron. Everything is for 528 to 548 eV. The edge is where the cross-section first reaches 0.25 Mb, the mean energy is weighted by it, and a peak is a maximum that stands out by 3% of the highest. An initial-state shift is the depth of r²SCAN's 1s level with no hole, less the mean in the perfect cell. For that, the levels of the half of the atoms that lie furthest from the defect are aligned with the perfect cell's. The O is the hydroxyl's, or at a vacancy the one within 4 Å whose level the vacancy changes most, up or down. It's compared with the O at the same site of the perfect film. A film's spectrum would be the mean over all its O. The initial-state shifts aren't corrected for the charged defect's periodic images or background. In, Ga and Zn count as bonded to O within 2.65, 2.35 and 2.5 Å, and to H within 2.45, 2.2 and 2.25, and H to O within 1.3.", "film's_making": "The film is modelled by 7 cubic, periodic and stoichiometric cells of 162 atoms, with no surface and no hydrogen of their own. A learned potential cooled each from a melt, at 10 K/ps from 1,900 to 700 K, at no pressure. 3 more of this film's cells were dropped for beginning to crystallise. r²SCAN relaxed the cells to zero pressure, though a cube keeps a shear stress of about 1 GPa, and aged them: it put a vacancy (neutral, and +2) or a proton at each O, or a hydride beside each metal atom, relaxed, undid that and relaxed again, and kept any form that was over 0.04 eV lower with no O–O or metal–metal bond. A wider search can still find lower ones. A sputtered or ALD film isn't made so, and its structure may differ.", "known_errors": "At three sites in r²SCAN with a whole hole, a 3×3×3 mesh in place of the four k-points changed the cross-section by 1% on average, and moved the edge and peaks by at most 0.1 eV, though a faint peak can come or go. No larger cell was tried, and no second code has repeated a spectrum.", "lab_check": "Six measured peaks of crystalline β-Ga₂O₃, In₂O₃ and Mg(OH)₂ were compared with our nearest ones. On the scale that we had fixed beforehand, from the highest peaks of ZnO and MgO, r²SCAN's with a whole hole were 1.0 eV off on average, or 30% of the peaks' spacing, which misses our bar of 15%. That matched different peaks of MgO, so after seeing the spectra we set the scale here on ZnO alone. On it the miss is 0.5 eV (15%) with a whole hole in either functional, which is no fresh test. Half a hole does as well on the oxides, but gives no separate first peak in the hydroxide. The heights weren't checked, and we found no measured spectrum of a film like these or of a defect.", "series": "O K edges: added H atoms in amorphous In–Ga–Zn oxide (In:Ga:Zn = 2:1:3)", "cell": {"name": "cell 5, site 154", "atoms_with_no_defect": "In24 Ga12 Zn36 O90", "side_Å": 12.71, "film's_density_g/cm³": 6.06}, "charge": "+1", "hydrogen_is": "a hydroxyl", "atoms_within_4_Å_of_the_defect_or_described_below,_by_their_numbers_in_this_cell,_xyz_in_Å": "H 162: 0.00 0.00 0.00; O 141: -0.80 -0.07 -0.55; O 154: 1.35 -1.46 0.08; Ga 27: -0.40 1.24 -2.01; In 4: -0.43 -2.39 -0.56; Zn 36: -2.47 0.83 0.21; O 158: -0.54 2.54 -0.53; Zn 52: 0.72 0.19 2.62; O 155: 1.44 0.92 -2.23; O 77: -1.03 -0.51 2.80; In 9: 2.35 -1.06 -1.84; O 96: 2.56 0.36 2.06; O 89: 0.57 -2.10 -2.52; O 119: -0.09 1.98 2.70; Zn 67: -0.75 3.10 1.27; O 161: -3.24 -0.89 0.78; O 153: -1.48 0.37 -3.27; O 95: -2.17 -2.27 -1.82; Zn 56: 2.79 1.99 1.19; Zn 59: -2.35 -1.78 2.24; In 1: 3.02 -1.72 1.34; O 110: -1.52 -3.21 1.25; O 151: -2.67 2.26 1.48; Zn 62: -1.95 1.30 3.01; Zn 41: -1.13 -1.49 -3.33", "about_this_form": ["The film doesn't go back once this defect is undone, so its changes include a lasting rearrangement."], "O": "atom 141", "is": "a hydroxyl's O", "neighbours_(and_how_many_O_each_metal_has)": "Ga at 2.00 Å (5 O), Zn at 2.04 Å (4 O), In at 2.35 Å (6 O); H at 0.974 Å", "from_the_defect_Å": 0.97, "in_the_perfect_film": "Ga at 1.93 Å (5 O), Zn at 1.96 Å (4 O), Zn at 2.07 Å (5 O), In at 2.30 Å (6 O)", "moved_from_there_Å": 0.27, "initial-state_shift_in_r²SCAN_eV": 0.87, "of_which_the_change_from_the_perfect_film_eV": 1.06, "absorption_in_the_perfect_film": {"cross-section_in_Mb_at_every_0.5_eV_from_528_eV": {"r²SCAN, whole hole": "0.00 0.00 0.00 0.00 0.00 0.01 0.03 0.10 0.22 0.44 0.73 0.92 0.98 0.96 0.94 0.83 0.71 0.69 0.72 0.76 0.69 0.59 0.61 0.69 0.72 0.65 0.62 0.57 0.47 0.40 0.42 0.45 0.41 0.38 0.37 0.35 0.34 0.34 0.35 0.35 0.33", "r²SCAN, half a hole": "0.00 0.00 0.00 0.00 0.01 0.04 0.08 0.15 0.26 0.44 0.66 0.84 0.96 1.03 0.97 0.85 0.80 0.84 0.94 0.92 0.78 0.73 0.80 0.85 0.80 0.79 0.79 0.71 0.58 0.57 0.59 0.53 0.49 0.49 0.46 0.43 0.40 0.40 0.41 0.40 0.40", "LAK, whole hole": "0.00 0.00 0.00 0.00 0.00 0.01 0.04 0.11 0.24 0.47 0.73 0.89 0.95 0.96 0.89 0.77 0.68 0.67 0.71 0.74 0.66 0.57 0.58 0.67 0.69 0.62 0.58 0.54 0.46 0.39 0.41 0.43 0.40 0.37 0.37 0.35 0.33 0.33 0.34 0.34 0.33"}, "peaks_in_eV_(and_Mb)": {"r²SCAN, whole hole": "534.0 (0.98), 537.5 (0.76), 539.8 (0.72), 543.4 (0.45)", "r²SCAN, half a hole": "534.5 (1.03), 537.2 (0.95), 539.4 (0.85), 542.9 (0.59)", "LAK, whole hole": "534.3 (0.96), 537.4 (0.74), 539.8 (0.69), 543.4 (0.43)"}, "edge_eV": {"r²SCAN, whole hole": 532.09, "r²SCAN, half a hole": 531.96, "LAK, whole hole": 532.02}, "mean_energy_eV": {"r²SCAN, whole hole": 538.68, "r²SCAN, half a hole": 538.94, "LAK, whole hole": 538.65}}, "absorption_with_the_defect": {"cross-section_in_Mb_at_every_0.5_eV_from_528_eV": {"r²SCAN, whole hole": "0.00 0.00 0.00 0.00 0.00 0.00 0.00 0.00 0.01 0.03 0.09 0.22 0.45 0.75 1.02 1.17 1.17 1.07 0.93 0.78 0.78 0.81 0.85 0.82 0.71 0.71 0.77 0.73 0.66 0.65 0.66 0.65 0.58 0.50 0.45 0.41 0.40 0.37 0.32 0.32 0.36", "r²SCAN, half a hole": "0.00 0.00 0.00 0.00 0.00 0.00 0.00 0.00 0.02 0.04 0.09 0.17 0.31 0.50 0.72 0.90 0.98 1.01 0.91 0.83 0.87 0.94 0.96 0.88 0.83 0.90 0.95 0.88 0.80 0.82 0.88 0.90 0.90 0.81 0.62 0.51 0.47 0.42 0.40 0.43 0.46", "LAK, whole hole": "0.00 0.00 0.00 0.00 0.00 0.00 0.00 0.00 0.01 0.04 0.11 0.24 0.47 0.74 1.00 1.14 1.15 1.06 0.92 0.79 0.75 0.77 0.82 0.80 0.70 0.66 0.72 0.71 0.65 0.63 0.63 0.63 0.59 0.51 0.45 0.41 0.40 0.38 0.33 0.31 0.34"}, "peaks_in_eV_(and_Mb)": {"r²SCAN, whole hole": "535.7 (1.19), 539.1 (0.86), 541.0 (0.77)", "r²SCAN, half a hole": "536.4 (1.01), 538.9 (0.96), 540.9 (0.95), 543.6 (0.91)", "LAK, whole hole": "535.8 (1.16), 539.2 (0.82), 541.2 (0.73)"}, "edge_eV": {"r²SCAN, whole hole": 533.59, "r²SCAN, half a hole": 533.81, "LAK, whole hole": 533.52}, "mean_energy_eV": {"r²SCAN, whole hole": 539.64, "r²SCAN, half a hole": 540.35, "LAK, whole hole": 539.62}}, "change_from_the_perfect_film_eV": {"edge": {"r²SCAN, whole hole": 1.5, "r²SCAN, half a hole": 1.86, "LAK, whole hole": 1.5}, "mean energy": {"r²SCAN, whole hole": 0.96, "r²SCAN, half a hole": 1.41, "LAK, whole hole": 0.97}}, "run_times": ["r²SCAN ground state, with core levels and field gradients, in VASP, 2 runs (162 to 163 atoms): 600 to 614 s each on 16 vCPUs (AMD EPYC).", "r²SCAN single point with a core hole, and its absorption at that density, in VASP, 2 runs (162 to 163 atoms): 1,556 to 2,035 s each on 16 vCPUs (AMD EPYC).", "r²SCAN single point with half a core hole, and its absorption at that density, in VASP, 2 runs (162 to 163 atoms): 1,360 to 3,306 s each on 16 vCPUs (AMD EPYC).", "LAK single point with a core hole, and its absorption at that density, in VASP, 2 runs (162 to 163 atoms): 2,468 to 2,473 s each on 16 vCPUs (AMD EPYC).", "LAK ground state, with core levels and field gradients, in VASP, 2 runs (162 to 163 atoms): 689 to 900 s each on 16 vCPUs (AMD EPYC, Intel Xeon)."]}